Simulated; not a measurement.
{"formula": "PdGeTe", "space_group": "P2_13", "property": "band gap", "method": {"name": "HSE06, without phonons or spin–orbit coupling, but for the values that name the coupling", "program": "dft", "known_error": "In our tests HSE06 closed several narrow gaps, of up to 0.3 eV, and an optical one of 0.75 eV. A zero can also be false where the real crystal has a lower symmetry."}, "notes": ["The calculation keeps the crystal's symmetry, so it could miss a gap that needs orbitals or charges to order, or atoms to pair."], "caution": "The crystal's structure or ground state is in some doubt; see the notes after the results.", "values": {"band_gap_eV": 0.0, "band_gap_with_spin_orbit_eV": 0.0}, "structure": {"cell": {"a": 6.328}, "sites": [["Pd", "4a", 0.0138, 0.0138, 0.0138], ["Ge", "4a", 0.6199, 0.6199, 0.6199], ["Te", "4a", 0.3738, 0.3738, 0.3738]], "relaxed_in": "r²SCAN", "starting_structure": "a calculated one from the Alexandria database"}, "ground_state": {"method": "r²SCAN", "program": "dft", "energy_above_hull_meV_per_atom": 44, "band_gap_eV": 0.0, "band_gap_with_spin_orbit_eV": 0.0, "magnetic_order": "none"}, "notes_on_the_results": {"notes": ["The valence and conduction bands overlap, by at least 0.49 eV.", "When HSE06 is made self-consistent with spin–orbit coupling, any gap is still under 0.05 eV.", "The remaining notes are on the crystal's structure and ground state.", "The crystal lies 44 meV per atom above another structure of this formula, one built by analogy in space group Pbca."]}, "run_times": {"this_property": ["HSE06 single point with band energies (12 atoms, 54 k-points, bands at 4 k-points): 55 s on 16 vCPUs (Intel Xeon).", "HSE06 single point (12 atoms, 54 k-points): 34 s on 16 vCPUs (Intel Xeon).", "HSE06+SOC single point with band energies (12 atoms, 54 k-points, bands at 3 k-points): 4.8 min on 32 vCPUs (Intel Xeon).", "Together these used 2.9 vCPU-hours."]}}